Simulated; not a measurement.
{"material": "amorphous Al₅₇Ta₄₃ oxide", "family": "optical oxide films and glasses", "design": {"base": "Al", "second": "Ta", "second_percent": 43, "third": null, "third_percent": 0, "fourth": null, "fourth_percent": 0}, "nominal_atomic_percent": {"Al": 19.45, "O": 65.87, "Ta": 14.68}, "method": "One cell of this glass, which learned potentials quenched from the melt and DFT then relaxed. One cell's values scatter about the glass's. Springs kept the hot anions from pairing. So fast a quench leaves more disorder than a real glass has, and the composition may really crystallise or unmix. VASP then calculated the cells in r²SCAN+rVV10 at one k-point, without spin. A cell counts as relaxed if no force is over 0.15 eV/Å. A learned potential proposes how the ions follow a strain or a field, and directions in which it slides are pinned. That can leave one cell's modulus a fifth too high. The moduli are Voigt's averages, an upper bound. Neighbours are counted within 1.32 times the cation's usual distance to its three nearest anions, and their means are over the cations. The mean bond length averages each kind of bond's median. The formation energy is from the elements' crystals and molecules, whose runs had their own cutoff and k-meshes, with no correction. The electrons' responses are plain r²SCAN's. The spectrum is of independent electrons on a finer mesh, with the empty bands raised by HSE06's shift. Tauc's line is fitted where α is 30,000 to 200,000 per cm, and no gap is given where it ends well below the cells' lowest transitions. The index is at 633 nm, from ε∞ in a finite field, with that spectrum's dispersion.", "check_against_measurements": {"summary": "Against measurements on dense films and bulk glasses of oxides and oxynitrides, this method's mean error, and its root-mean-square error in a change, were: density 1% low and 5% (45 cases); Young's modulus 18% low and 21% (29 cases); index 1% high and 3% (34 cases); dielectric constant κ 3% low and 37% (76 cases); Tauc gap 13% low and 23% (31 cases, and 1 with no value). Over amorphous materials of all sorts, they were 1% high and 2% for 50 bond lengths, and 1% high and 13% for 53 coordination numbers. No formation energy or thermal conductivity was compared.", "properties": {"density": {"bar": "met", "least_change_taken_as_resolved": "12%"}, "Young's modulus": {"bar": "missed, with an error in a change of 21% (23% among films), against a bar of 11% and 64% for predicting no change", "least_change_taken_as_resolved": "26%"}, "refractive index": {"bar": "missed, with an error in a change of 4.1% among films, against a bar of 3.5% and 19% for predicting no change", "least_change_taken_as_resolved": "7%"}, "dielectric constant κ": {"bar": "missed, with an error in a change of 37% (45% among films), against a bar of 15% and 90% for predicting no change", "least_change_taken_as_resolved": "57%"}, "Tauc gap": {"bar": "missed, with an error in a change of 23%, against a bar of 9% and 39% for predicting no change", "least_change_taken_as_resolved": "26%"}, "mean bond length": {"bar": "missed, with an error in a change of 2.7% among films, against a bar of 2% and 22% for predicting no change", "least_change_taken_as_resolved": "4%"}, "mean coordination number": {"bar": "missed, with an error in a change of 13% (15% among films), against a bar of 10% and 69% for predicting no change", "least_change_taken_as_resolved": "17%"}}}, "atoms_in_the_cell": {"Al": 19, "O": 66, "Ta": 15}, "density_g_per_cm3": 5.812, "youngs_modulus_gpa": 107.06, "mean_coordination": 4.765, "mean_bond_length_angstrom": 1.869, "formation_energy_ev_per_atom": -3.097, "static_dielectric_constant": 12.955, "refractive_index": 1.906, "tauc_gap_ev": 4.89, "bulk_modulus_gpa": 79.597, "shear_modulus_gpa": 41.957, "electronic_dielectric_constant": 3.523, "hse06_gap_between_levels_at_gamma_ev": 4.911, "failures": [], "structure_from_the_learned_potential": {"cubic_cell_side_angstrom": 10.771, "positions_angstrom": {"Al": [[4.106, 0.043, 9.938], [9.338, 9.521, 1.795], [3.018, 5.068, 9.43], [0.229, 10.516, 7.225], [7.839, 6.386, 5.266], [6.029, 6.862, 2.193], [4.215, 6.267, 7.036], [4.767, 9.613, 2.115], [1.506, 2.077, 9.093], [3.099, 8.976, 7.334], [0.267, 8.256, 8.898], [0.023, 4.052, 10.004], [4.609, 2.972, 0.519], [5.123, 5.069, 4.366], [5.269, 8.313, 4.737], [7.616, 2.94, 1.069], [1.099, 5.656, 7.08], [6.108, 4.95, 10.442], [10.216, 1.423, 0.905]], "O": [[5.396, 0.507, 2.626], [3.244, 10.473, 6.441], [4.121, 7.882, 6.287], [1.711, 3.373, 4.53], [1.418, 7.143, 2.69], [9.255, 7.809, 9.397], [4.545, 5.972, 2.837], [5.856, 8.447, 2.866], [2.718, 1.204, 3.624], [6.017, 3.86, 1.194], [8.048, 4.719, 4.638], [9.463, 10.042, 6.433], [10.637, 10.472, 1.008], [3.329, 8.397, 1.62], [7.422, 0.958, 5.067], [5.231, 1.489, 10.547], [3.943, 9.422, 4.04], [4.998, 6.534, 8.621], [0.047, 6.628, 8.084], [3.795, 8.965, 8.987], [4.485, 4.223, 9.982], [2.675, 5.864, 7.856], [5.14, 9.578, 0.269], [9.951, 2.619, 4.926], [5.468, 6.71, 0.462], [5.195, 0.26, 8.425], [8.875, 10.041, 3.365], [7.987, 6.195, 7.0], [7.657, 2.492, 3.009], [4.436, 5.043, 5.903], [0.93, 0.504, 5.589], [1.112, 8.751, 4.991], [2.71, 2.519, 6.768], [0.445, 4.066, 6.936], [7.469, 5.877, 9.844], [8.893, 4.07, 1.591], [1.347, 9.066, 7.654], [0.186, 2.337, 2.309], [2.747, 10.688, 0.375], [8.517, 1.502, 0.723], [6.825, 8.689, 8.903], [2.22, 4.667, 2.348], [8.158, 9.519, 0.501], [1.025, 6.166, 5.418], [0.49, 1.464, 7.772], [6.712, 9.015, 5.484], [7.656, 6.339, 1.966], [3.01, 1.196, 8.967], [5.618, 2.607, 7.627], [10.209, 5.363, 3.252], [1.073, 8.307, 10.453], [1.702, 3.887, 9.354], [3.163, 2.542, 1.303], [7.135, 3.276, 9.956], [5.287, 3.419, 3.804], [7.871, 0.548, 8.749], [9.921, 7.868, 2.044], [9.51, 4.3, 8.853], [4.924, 1.276, 5.408], [1.39, 9.91, 2.868], [6.182, 6.584, 4.594], [2.731, 6.121, 0.026], [0.248, 2.297, 10.387], [10.524, 5.534, 0.163], [9.165, 7.479, 4.794], [10.222, 9.97, 8.884]], "Ta": [[2.876, 6.329, 1.844], [5.312, 8.031, 9.76], [8.424, 9.618, 9.476], [0.858, 2.544, 6.015], [9.094, 3.621, 3.621], [0.244, 7.308, 4.25], [8.86, 6.02, 8.609], [1.97, 2.764, 2.749], [4.122, 1.358, 7.111], [2.273, 10.339, 4.462], [9.464, 6.041, 1.637], [5.994, 1.695, 3.919], [1.694, 9.388, 1.052], [8.207, 10.052, 5.092], [6.467, 1.76, 9.041]]}}, "structure_relaxed_by_dft": {"cubic_cell_side_angstrom": 10.696, "positions_angstrom": {"Al": [[4.144, 0.265, 10.048], [9.132, 9.423, 1.681], [2.939, 5.031, 9.416], [0.224, 10.453, 7.172], [7.742, 6.302, 5.346], [5.891, 6.718, 2.213], [4.388, 6.14, 7.126], [4.714, 9.497, 2.178], [1.496, 2.06, 9.059], [3.068, 8.786, 7.241], [0.286, 8.219, 8.809], [10.689, 3.976, 9.971], [4.611, 3.094, 0.559], [5.029, 4.984, 4.428], [5.213, 8.191, 4.745], [7.525, 3.015, 1.043], [1.205, 5.645, 6.987], [6.056, 5.101, 10.189], [10.046, 1.395, 0.883]], "O": [[5.376, 0.447, 2.627], [3.24, 10.328, 6.436], [4.14, 7.711, 6.265], [1.758, 3.438, 4.475], [1.255, 7.247, 2.523], [9.232, 7.829, 9.249], [4.395, 5.911, 2.91], [5.805, 8.311, 2.889], [2.716, 1.21, 3.677], [6.006, 4.003, 1.142], [8.048, 4.666, 4.743], [9.356, 9.902, 6.47], [10.456, 10.362, 0.954], [3.303, 8.358, 1.631], [7.487, 0.921, 4.956], [5.296, 1.599, 10.589], [3.882, 9.292, 4.042], [5.35, 6.288, 8.675], [0.097, 6.544, 8.015], [3.766, 8.589, 8.842], [4.41, 4.218, 9.902], [2.75, 5.887, 7.857], [5.086, 9.558, 0.283], [9.943, 2.665, 4.844], [5.49, 6.721, 0.459], [5.187, 0.243, 8.521], [8.793, 9.898, 3.291], [7.94, 6.134, 7.103], [7.604, 2.57, 2.926], [4.422, 4.875, 6.002], [0.878, 0.478, 5.563], [0.985, 8.679, 4.816], [2.757, 2.415, 6.631], [0.563, 4.055, 6.898], [7.8, 5.893, 10.266], [8.958, 3.989, 1.449], [1.323, 8.942, 7.51], [0.159, 2.238, 2.297], [2.706, 10.627, 0.372], [8.343, 1.551, 0.557], [6.786, 8.683, 8.721], [2.021, 4.655, 2.262], [7.97, 9.505, 0.369], [0.979, 6.122, 5.317], [0.522, 1.48, 7.71], [6.608, 8.986, 5.48], [7.462, 6.064, 2.255], [3.048, 1.279, 8.957], [5.614, 2.547, 7.568], [10.021, 5.427, 3.085], [1.095, 8.236, 10.346], [1.662, 3.854, 9.316], [3.187, 2.574, 1.339], [7.039, 3.469, 9.747], [5.23, 3.366, 3.791], [7.897, 0.639, 8.552], [9.622, 7.756, 1.849], [9.453, 4.158, 8.739], [4.992, 1.161, 5.394], [1.353, 9.985, 2.806], [6.08, 6.484, 4.718], [2.74, 6.133, 0.044], [0.242, 2.234, 10.338], [10.422, 5.572, 10.66], [8.989, 7.47, 4.81], [10.249, 9.975, 8.848]], "Ta": [[2.751, 6.307, 1.861], [5.322, 8.073, 9.705], [8.395, 9.621, 9.286], [0.894, 2.535, 5.945], [9.065, 3.7, 3.567], [0.096, 7.188, 4.133], [8.953, 5.934, 8.634], [1.931, 2.722, 2.735], [4.141, 1.274, 7.084], [2.218, 10.239, 4.446], [9.095, 6.001, 1.323], [6.004, 1.654, 3.89], [1.637, 9.316, 1.049], [8.172, 9.881, 5.045], [6.504, 1.814, 9.01]]}}, "run_times": ["melt and quench on the learned potential PET-MAD-S 1.6 (with VASP's single points, to correct its pressure), 4 runs (99 to 100 atoms): 6,459 to 7,267 s each on 4 vCPUs (AMD EPYC).", "r²SCAN+rVV10 relaxation in VASP, 6 runs (99 to 100 atoms): 370 to 891 s each on 16 vCPUs (AMD EPYC).", "r²SCAN response to a field in VASP, 4 runs (99 to 100 atoms): 995 to 1,584 s each on 16 vCPUs (AMD EPYC, Intel Xeon).", "r²SCAN+rVV10 force constants in VASP, 4 runs (99 to 100 atoms): 459 to 736 s each on 16 vCPUs (AMD EPYC, Intel Xeon).", "r²SCAN+rVV10 elastic constants in VASP, 6 runs (99 to 100 atoms): 648 to 1,241 s each on 16 vCPUs (AMD EPYC, Intel Xeon).", "HSE06 levels in VASP, 4 runs (99 to 100 atoms): 122 to 240 s each on 16 vCPUs (AMD EPYC).", "r²SCAN optical spectrum in VASP, 4 runs (99 to 100 atoms): 583 to 690 s each on 16 vCPUs (AMD EPYC).", "melt and quench on the learned potential PET-MAD-S 1.6, 2 runs (99 to 100 atoms): 3,694 to 3,704 s each on 4 vCPUs (Intel Xeon)."]}